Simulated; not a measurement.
{"kind": "the pinning of a ferroelectric domain wall by a point defect", "material": "ZnO", "phase": "wurtzite (P6₃mc), whose non-polar parent has flat hexagonal layers. That phase is assumed, and needn't be the stable one, nor switch in practice", "condition": "on its own relaxed lattice", "wall": "180° wall on (21-30), an IDB* with a kink every 2½ cells, whose step moves those kinks", "defect": "Be in place of Zn, neutral", "site": "at (0.333, 0.667, 0) of the non-polar parent's cell", "method": "Plane-wave PAW DFT at 0 K, with no applied field and no zero-point energy, in our DFT code, whose builds are named with the runs below. The main method is r²SCAN+rVV10, on whose forces the structures were relaxed. The periodic cell has 216 sites and two walls, and is 29 Å long. Its vectors are held at the clean cell's, midway through a step. The defect repeats every 8.5 Å along the wall, one to 89 Å², and every energy is for that area. One wall was put at 8 places, 1.1 Å apart. At each, the defect began on its own site, wherever the switching had carried that, and its diffusion wasn't searched. Deep in a domain the defect lies 8.8 Å or more from either wall. Each time DFT relaxed it, the learned potential PET-MAD then relaxed 11 shaken copies, and DFT tried the lowest other forms that it found, and those from the wall's other places, if any. A wall's stated distance leaves out any slide or lean of under a fifth of a step. At its lowest place, the host's moves and any empty site count from a clean cell whose wall lies only about there, which can shift them by 0.1 Å or more. A climbing elastic band joins each place to the next. It began on the clean wall's path, and on another too where PET-MAD found a lower one from other orders of the moving rows. The values in r²SCAN, PBEsol, LDA and HSE06 are single points on the main method's structures, stretched to each one's own lattice, which tend to agree better than separate relaxations would. Our DFT code's energies are on a shifted 2×2×1 k-mesh, at a cutoff of 540 eV (510 in HSE06). Its search for lower electronic states was on for each of those points, which were closed shells, without spin.", "numerical_checks": "For 55 cases in AlN, GaN and ZnO, a cell of 1.5 or 2 times the area, with longer columns, changed 54 bindings by 0.012 eV on average (7% of their mean size, and 0.15 eV at most, though some under 0.04 eV rose by half or more), and one by 0.22 eV, or 46% (GaN's N vacancy with a charge of +3, which took another form in the wider cell). But the barrier through the defect, less the clean wall's, fell in 46 of the 47 that have one, on average by about 100% of its mean size, and in nine enough to change its sign. For three defects in PbTiO₃, at 2.25 times the area, those two changes were 27% and 87%. For six at HfO₂'s Pbca wall, at twice the area, they were 7% and 104%, and for a charged vacancy the second changed sign. At another of HfO₂'s (010) walls three bindings fell by 8 to 38%, most for a charged vacancy that had held the wall partway through a step. So barriers, and such bindings, hold only for the cell that is named. Other walls of fluorites, and the niobates, hadn't been compared so. In 16 cases VASP's bindings on the same structures differed by 4% on average. Three times as many shaken copies changed none of 15 defects in AlN, HfO₂ and PbTiO₃ by over 1 meV, but shakes can miss a lower form altogether. Only fluorites can have had such starts, and the method says if they did. ", "series": ["The 180° wall on (21-30), an IDB* with a kink every 2½ cells, whose step moves those kinks, in ZnO, on its own relaxed lattice, with a defect at (0.333, 0.667, 0) of the non-polar parent's cell, in a supercell of 216 sites, changing the defect"], "lab_check": "No measured barrier or binding energy was found, nor any directly measured wall energy, so those are unchecked. The main method met five of six marks on walls' structure and gap, which were set beforehand. At GaN's (10-10) wall one domain's Ga layers lie 7.5 pm along c from the other's N layers, against a measured 8 ± 1 (7% less), and the wall expands by 4.7 pm, against 0 ± 4, which is the miss (1.7% of the planes' spacing; Labat et al., doi:10.1021/acsnano.5b03857). That plane is lower than (11-20), as is seen. The gap there is unchanged within 0.4%, where luminescence suggests a fall of 0.55% (arXiv:1607.04036). That met its mark only barely, so small changes of a gap shouldn't be trusted. In GaN with 31% Sc, the steps between facing columns are 2% larger for the metals, and 15% smaller for N, than those imaged in a film that its authors modelled at that share (arXiv:2312.08645).", "frame": "The wall lies in the xy plane, with the domain A above it and B below, and a step moves it upwards, so that B grows. From the non-polar parent, A's cations are shifted against its anions towards +x, and B's towards −x, and at a 90° wall both towards +z as well. A row is a line of atoms along x.", "meanings": "The binding energy is how far the lowest of the wall's places lies below the defect deep in the domain that it prefers. It's about zero or negative for a defect that repels the wall. The highest climb is the largest rise from any place to a later one as the wall passes, where steps beyond those calculated are taken to have the clean barrier.", "binding_energy_eV": {"r²SCAN+rVV10": 0.094, "r²SCAN": 0.095, "PBEsol": 0.093, "LDA": 0.096, "HSE06": 0.11}, "energy_deep_in_B_less_that_deep_in_A_eV": {"r²SCAN+rVV10": 0.0, "r²SCAN": 0.0, "PBEsol": 0.0, "LDA": 0.001, "HSE06": -0.001}, "clean_wall's_barrier_eV": {"r²SCAN+rVV10": 0.491, "r²SCAN": 0.486, "PBEsol": 0.482, "LDA": 0.524, "HSE06": 0.486}, "barrier_of_the_step_through_the_defect_upwards_and_downwards_eV": {"r²SCAN+rVV10": [0.671, 0.673], "r²SCAN": [0.651, 0.653], "PBEsol": [0.673, 0.674], "LDA": [0.73, 0.732], "HSE06": [0.63, 0.633]}, "highest_climb_to_pass_the_defect_upwards_and_downwards_eV": {"r²SCAN+rVV10": [0.671, 0.691], "r²SCAN": [0.651, 0.661], "PBEsol": [0.673, 0.686], "LDA": [0.73, 0.749], "HSE06": [0.63, 0.633]}, "agreement": "The methods agree on the sign of the defect's binding energy to the wall, and span 15% of the largest value. The methods agree on the sign of the barrier of the step through the defect, as the mean of its two directions, less the clean wall's, and span 29% of the largest value. The methods agree on the sign of the highest climb to pass the defect, in the harder direction, less the clean wall's barrier, and span 34% of the largest value.", "as_the_wall_passes": {"states": ["defect deep in A", "wall 3.5 Å below the defect", "top of band 1", "wall 2.5 Å below the defect", "top of band 2", "wall 1.4 Å below the defect", "top of band 3", "wall 0.3 Å below the defect", "top of band 4", "wall 0.7 Å above the defect", "top of band 5", "wall 1.8 Å above the defect", "top of band 6", "wall 2.8 Å above the defect", "top of band 7", "wall 3.9 Å above the defect", "defect deep in B"], "energies_eV": {"r²SCAN+rVV10": [0.0, 0.003, 0.447, -0.047, 0.424, -0.046, 0.409, -0.074, 0.597, -0.076, 0.374, -0.094, 0.388, -0.055, 0.443, -0.003, 0.0], "r²SCAN": [0.0, 0.003, 0.443, -0.046, 0.41, -0.055, 0.393, -0.085, 0.566, -0.087, 0.367, -0.095, 0.383, -0.054, 0.439, -0.003, 0.0], "PBEsol": [0.0, 0.003, 0.438, -0.045, 0.408, -0.05, 0.391, -0.081, 0.592, -0.082, 0.362, -0.093, 0.379, -0.052, 0.433, -0.002, 0.0], "LDA": [0.0, 0.003, 0.477, -0.048, 0.452, -0.047, 0.435, -0.078, 0.653, -0.079, 0.399, -0.096, 0.417, -0.055, 0.472, -0.003, 0.001], "HSE06": [0.0, 0.005, 0.445, -0.045, 0.392, -0.073, 0.371, -0.107, 0.523, -0.11, 0.359, -0.1, 0.378, -0.053, 0.44, -0.002, -0.001]}}, "in_r²SCAN+rVV10": {"clean_wall_energy_mJ_per_m2": 209, "single_domain": {"lattice_Å": {"a": 3.226, "c": 5.195}, "change_of_polarisation_as_the_wall_passes_by_Berry_phases_µC_per_cm2": 170.3}, "deep_in_A": {"Be in place of Zn": {"distances_to_the_nearest_counter_ions_Å": [1.69, 1.7, 1.7, 1.7, 3.27], "Bader_charge": 1.77}, "furthest_move_of_a_host_atom": "O, by 0.28 Å"}, "deep_in_B": {"Be in place of Zn": {"distances_to_the_nearest_counter_ions_Å": [1.69, 1.69, 1.7, 1.7, 3.27], "Bader_charge": 1.77}, "furthest_move_of_a_host_atom": "O, by 0.28 Å"}, "at_the_lowest_of_the_wall's_places": {"Be in place of Zn": {"distances_to_the_nearest_counter_ions_Å": [1.68, 1.68, 1.69, 1.71, 3.29], "Bader_charge": 1.77}, "furthest_move_of_a_host_atom": "O, by 0.28 Å"}}, "from_the_last_filled_level_to_the_first_empty_one_on_the_k-mesh_deep_in_A_deep_in_B_and_at_the_lowest_place_eV": {"r²SCAN+rVV10": [2.11, 2.11, 2.11], "HSE06": [3.35, 3.35, 3.35], "with_the_walls_and_no_defect": {"r²SCAN+rVV10": 2.1, "HSE06": 3.34}}, "structure_in_r²SCAN+rVV10": {"about": "The atoms within 3.9 Å of the defect at the lowest of the wall's places, in Å from it.", "atoms": ["Be 0.000 0.000 0.000", "O 0.536 1.567 0.277", "O 0.538 -1.053 1.197", "O -1.687 -0.002 -0.012", "O 0.554 -0.553 -1.521", "Zn -2.457 1.771 0.309", "Zn -2.466 -1.182 1.351", "Zn 0.050 -2.940 0.987", "Zn -2.519 -0.608 -1.719", "Zn 0.021 0.588 -3.070", "Zn 2.574 1.761 0.271", "Zn 2.533 -0.616 -1.734", "Zn 2.581 -1.213 1.323", "Zn 0.029 2.975 -1.025", "Zn 0.021 -2.409 -2.042", "Zn 0.593 2.412 2.088", "Zn 0.595 -0.582 3.142", "O 3.285 -0.011 -0.023", "O -1.968 -3.019 1.016", "O -1.950 0.608 -3.153", "O 0.051 1.239 3.550", "O -1.941 3.046 -1.068", "O -1.948 -2.445 -2.103", "O 0.653 2.431 -2.809", "O 0.651 -3.719 -0.700"]}, "run_times": ["r²SCAN+rVV10 relaxation of the unit cell in our DFT code, with starts or steps proposed by the learned potential PET-MAD, and its Berry phases (4 atoms): 22 s on 8 vCPUs (AMD EPYC).", "r²SCAN+rVV10 relaxations and elastic bands of a clean wall in our DFT code, with starts or steps proposed by the learned potential PET-MAD (108 atoms): 1,025 s on 8 vCPUs (AMD EPYC).", "r²SCAN+rVV10 single points in our DFT code, with a search for lower electronic states (108 atoms): 145 s on 8 vCPUs (AMD EPYC).", "r²SCAN+rVV10 relaxations and elastic bands of the clean wall in the defect's cell, in our DFT code, with starts or steps proposed by the learned potential PET-MAD (216 atoms): 2,469 s on 32 vCPUs (AMD EPYC).", "r²SCAN+rVV10 relaxations of the defect with the wall at one place, in our DFT code, with starts or steps proposed by the learned potential PET-MAD, 10 runs (216 atoms): 169 to 354 s each on 16 vCPUs (AMD EPYC, Intel Xeon).", "r²SCAN+rVV10 relaxations in our DFT code, where the defect's forms at the wall's places differed, from each other's: 11 s on 16 vCPUs (Intel Xeon).", "r²SCAN+rVV10 elastic bands of one step of the wall, in our DFT code, with starts or steps proposed by the learned potential PET-MAD, 7 runs (216 atoms): 927 to 3,686 s each on 16 vCPUs (AMD EPYC, Intel Xeon).", "r²SCAN+rVV10 single points in our DFT code, with a search for lower electronic states, 2 runs (216 atoms): 410 to 1,947 s each on 16 vCPUs (AMD EPYC, Intel Xeon).", "r²SCAN relaxation of the unit cell in our DFT code, with starts or steps proposed by the learned potential PET-MAD, and its Berry phases (4 atoms): 23 s on 8 vCPUs (AMD EPYC).", "r²SCAN single points in our DFT code, with a search for lower electronic states, 2 runs (216 atoms): 437 to 1,316 s each on 16 vCPUs (AMD EPYC, Intel Xeon).", "PBEsol relaxation of the unit cell in our DFT code, with starts or steps proposed by the learned potential PET-MAD, and its Berry phases (4 atoms): 19 s on 8 vCPUs (AMD EPYC).", "PBEsol single points in our DFT code, with a search for lower electronic states, 2 runs (216 atoms): 432 to 923 s each on 16 vCPUs (Intel Xeon).", "LDA relaxation of the unit cell in our DFT code, with starts or steps proposed by the learned potential PET-MAD, and its Berry phases (4 atoms): 22 s on 8 vCPUs (AMD EPYC).", "LDA single points in our DFT code, with a search for lower electronic states, 2 runs (216 atoms): 385 to 884 s each on 16 vCPUs (AMD EPYC, Intel Xeon).", "HSE06 relaxation of the unit cell in our DFT code, with starts or steps proposed by the learned potential PET-MAD (4 atoms): 25 s on 8 vCPUs (AMD EPYC).", "HSE06 single points in our DFT code, with a search for lower electronic states, 2 runs (216 atoms): 5,694 to 14,480 s each on 32 vCPUs (AMD EPYC, Intel Xeon)."]}